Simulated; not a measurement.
{"formula": "Pb", "space_group": "Fm-3m", "property": "relaxed structure and ground state", "method": {"name": "rev-vdW-DF2", "program": "VASP 6.6.1", "in_general": "The crystal is relaxed with density functional theory in VASP, a plane-wave PAW code, using rev-vdW-DF2, a nonlocal van der Waals functional, with spin. DFT starts from a learned potential's guess (PET-MAD or PET-OMat) where that lies near the starting structure, and from the starting structure too where the guess goes far. A few collinear magnetic orders are tried wherever a moment survives, and the relaxation keeps the starting symmetry unless such an order lowers it. All this is at 0 K, for perfectly ordered crystals, without zero-point energy, spin–orbit coupling or a Hubbard U. VASP gives the energies, forces and stresses, and our own optimiser moves the atoms and the cell, with the stress corrected for the finite cutoff."}, "structure": {"cell": {"a": 4.995}, "sites": [["Pb", "4a", 0, 0, 0]], "relaxed_in": "rev-vdW-DF2", "starting_structure": "a measured one from the Crystallography Open Database", "before_relaxation": {"space_group": "Fm-3m", "cell": {"a": 4.95}, "sites": [["Pb", "4a", 0, 0, 0]]}}, "values": {"volume_Å3_per_atom": 31.16, "density_g_per_cm3": 11.04, "formation_energy_eV_per_atom": 0.0, "band_gap_eV": 0.0, "magnetic_order": "none"}, "measured": ["Measured at an unlisted temperature: a = 4.950 Å (Bouad et al., Journal of Solid State Chemistry 173, 189, 2003; COD 1531228). The relaxed volume is 2.8% larger."], "notes_on_the_results": {"notes": ["Relaxed Pb: space group Fm-3m, 1 atom in the primitive cell, 31.16 Å³ per atom, 11.04 g/cm³", "Neighbours: Pb has 12 Pb at 3.53 Å [cuboctahedron].", "Formation energy: 0.000 eV per atom, from fcc Pb (space group Fm-3m).", "Magnetism: no moments survive from a start with parallel spins.", "Band gap (rev-vdW-DF2): none, so it is a metal. The density of states at the Fermi level, averaged over about 0.1 eV, is 0.50 per eV per atom."]}, "run_times": {"this_calculation": ["VASP, rev-vdW-DF2 single point (1 atom, 5×5×5 k-mesh, spin-polarised, light settings): 18 s on 16 vCPUs (AMD EPYC).", "The learned potential PET-OMat, finite-difference Hessian to precondition DFT's relaxation, 2 runs (1 atom): 9 to 11 s each on 4 vCPUs (AMD EPYC).", "VASP, rev-vdW-DF2 relaxation, 2 runs (1 atom, 3 steps): 31 s (11×11×11 k-mesh) and 50 s (15×15×15 k-mesh) on 16 vCPUs.", "VASP, rev-vdW-DF2 single point with band energies (1 atom, 11×11×11 k-mesh, bands at 132 k-points): 20 s on 16 vCPUs (AMD EPYC).", "Together these used 33 vCPU-minutes."]}}